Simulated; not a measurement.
{"formula": "AsSO5", "space_group": "P-1", "property": "effective masses", "method": {"name": "r²SCAN without spin–orbit coupling or phonons, as the bare bands' conductivity masses, averaged over each edge's carriers at 300 K", "program": "The DFT code and BoltzTraP2 26.3.1", "known_error": "In our tests against HSE06 with spin–orbit coupling, r²SCAN's mean masses were 8% off for the electrons of 12 semiconductors and 13% off for the holes of nine, which were mostly too light."}, "notes": ["A carrier's mass is the harmonic mean over directions.", "The distance to the next band is the least at one k-point, among the states within 0.1 eV of the edge.", "Coordinates of k are in the reciprocal axes of the conventional cell.", "The remaining notes are on the crystal's structure and ground state.", "The gap in r²SCAN is typically 20 to 30% too narrow, by our tests."], "structure": {"cell": {"a": 5.069, "b": 5.497, "c": 6.893, "alpha": 107.24, "beta": 105.12, "gamma": 99.22}, "sites": [["As", "1a", 0, 0, 0], ["As", "1b", 0, 0, 0.5], ["S", "2i", 0.342, 0.665, 0.2579], ["O", "2i", 0.0966, 0.942, 0.7317], ["O", "2i", 0.1154, 0.6791, 0.3611], ["O", "2i", 0.3164, 0.389, 0.1416], ["O", "2i", 0.3223, 0.8189, 0.1153], ["O", "2i", 0.3799, 0.227, 0.5622]], "relaxed_in": "r²SCAN", "starting_structure": "a calculated one from the Alexandria database"}, "values": {"electron_mass_mₑ": 0.71, "electron_masses_by_direction_mₑ": {"at 8° from c": 0.3, "at 7° from the normal to the bc plane": 1.9, "at 12° from the normal to the ac plane": 3.5}, "electron_density_of_states_mass_mₑ": 1.2, "effective_density_of_conduction_states_at_300_K_per_cm3": 3.3e+19, "conduction_bottom_at": "zone-boundary point k = (0, 0.5, −0.5)", "distance_to_the_next_conduction_band_eV": 1.75, "hole_mass_mₑ": 1.6, "hole_masses_by_direction_mₑ": {"at 17° from the normal to the ac plane": 0.83, "at 17° from c": 1.8, "at 14° from the normal to the bc plane": 8.8}, "hole_density_of_states_mass_mₑ": 2.4, "effective_density_of_valence_states_at_300_K_per_cm3": 9.5e+19, "valence_top_at": "zone-boundary point k = (0, 0.5, −0.5)", "distance_to_the_next_valence_band_eV": 1.35}, "ground_state": {"method": "r²SCAN", "program": "dft", "energy_above_hull_meV_per_atom": 99, "magnetic_order": "none"}, "run_times": {"this_property": ["r²SCAN single point with band energies, 5 runs (14 atoms, 60 k-points): from 8 s (bands at 263 k-points) to 10 s (bands at 320 k-points) on 16 vCPUs (AMD EPYC), summing to 45 s.", "BoltzTraP2, band interpolation and Boltzmann transport (14 atoms, 2 bands, 687 irreducible k-points): 15 s on 4 vCPUs (AMD EPYC).", "Together these used 13 vCPU-minutes."]}}